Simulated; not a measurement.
{"formula": "Sr4ZnRe2O12", "space_group": "R-3m", "property": "Seebeck coefficient against doping and temperature", "of": {"carriers": "holes"}, "method": {"name": "Boltzmann equation at a constant relaxation time, on r²SCAN's bands with spin–orbit coupling", "program": "The DFT code and BoltzTraP2 26.3.1", "known_error": "In our only tests with gaps over 1 eV in r²SCAN, on three oxides and TiCoSb, whose gaps reach 2.2 eV, it fell short of all 14 measured coefficients, typically by a third. Our checks add no k-points between the lines that a note describes, so a value can occasionally be off by several times what they show, above all where many bands cross near an edge, as in a supercell."}, "notes": ["Each mass is that of one parabolic band with as many holes and the same conductivity or Seebeck coefficient.", "The values without an axis are for grains of all orientations side by side.", "While one sign of carrier conducts, the coefficient depends on how the relaxation time changes with energy, and not on its length. The second set of values has scattering in proportion to the density of states, which in doped crystals missed measurements by more, nearly always falling short, and sometimes had the wrong sign.", "Doping only moves the Fermi level in the static crystal's bands, which is crude at 10²¹ per cm³. Phonon drag and polarons are left out, and whether the crystal can be so doped or so heated isn't calculated.", "The remaining notes are on the crystal's structure and ground state.", "The gap of an oxide of Zn, Cd, In or tetravalent Sn in r²SCAN is often half the real one."], "caution": "Some of these results are doubtful; see the notes after them.", "structure": {"cell": {"a": 5.545, "c": 26.838}, "sites": [["Sr", "6c", 0, 0, 0.1318], ["Sr", "6c", 0, 0, 0.2922], ["Zn", "3a", 0, 0, 0], ["Re", "6c", 0, 0, 0.4213], ["O", "18h", 0.1582, 0.8418, 0.6227], ["O", "18h", 0.1622, 0.8378, 0.4566]], "relaxed_in": "r²SCAN", "starting_structure": "a calculated one from the Materials Cloud three-dimensional crystals database, as copied in the data set Massive Atomic Diversity"}, "values": {"net_doping_per_cm3": [1e+18, 1e+19, 1e+20, 1e+21], "seebeck_coefficient_microvolt_per_K": {"300 K": [773, 574, 376, 177], "600 K": [816, 618, 419, 219], "900 K": [843, 644, 446, 246]}, "seebeck_coefficient_with_scattering_by_density_of_states_microvolt_per_K": {"300 K": [762, 564, 366, 175], "600 K": [814, 616, 418, 218], "900 K": [834, 636, 437, 236]}, "seebeck_coefficient_by_axis_microvolt_per_K": {"a": {"300 K": [784, 585, 387, 188], "600 K": [825, 626, 428, 227], "900 K": [849, 650, 452, 252]}, "c": {"300 K": [730, 531, 332, 127], "600 K": [764, 565, 366, 163], "900 K": [793, 595, 396, 196]}}, "conductivity_over_relaxation_time_1e18_per_ohm_m_s": {"300 K": [0.0091, 0.091, 0.91, 8.9], "600 K": [0.0077, 0.077, 0.77, 7.4], "900 K": [0.0063, 0.063, 0.62, 6.0]}, "conductivity_over_relaxation_time_by_axis_1e18_per_ohm_m_s": {"a": {"300 K": [0.011, 0.11, 1.1, 11], "600 K": [0.01, 0.1, 1.0, 9.8], "900 K": [0.0084, 0.084, 0.84, 8.1]}, "c": {"300 K": [0.0055, 0.055, 0.54, 4.6], "600 K": [0.0031, 0.031, 0.31, 2.7], "900 K": [0.002, 0.02, 0.2, 1.8]}}, "fermi_level_below_the_valence_band_top_eV": {"300 K": [-0.17, -0.11, -0.05, 0.02], "600 K": [-0.39, -0.27, -0.15, -0.02], "900 K": [-0.63, -0.45, -0.27, -0.08]}, "conductivity_mass_in_electron_masses": {"300 K": [3.1, 3.1, 3.1, 3.2], "600 K": [3.7, 3.7, 3.7, 3.8], "900 K": [4.5, 4.5, 4.5, 4.7]}, "seebeck_mass_in_electron_masses": {"300 K": [8.7, 8.7, 8.6, 7.9], "600 K": [6.1, 6.1, 6.1, 5.6], "900 K": [5.0, 5.0, 5.0, 4.7]}, "highest_power_factor_over_relaxation_time_1e10_W_per_m_K2_s": {"300 K": 28, "600 K": 35, "900 K": 36}, "doping_at_that_power_factor_per_cm3": {"300 K": 1e+21, "600 K": 1e+21, "900 K": 1e+21}, "seebeck_coefficient_at_that_power_factor_microvolt_per_K": {"300 K": 177, "600 K": 219, "900 K": 246}, "gap_of_these_bands_eV": 2.27}, "ground_state": {"method": "r²SCAN", "program": "dft", "energy_above_hull_meV_per_atom": 7, "magnetic_order": "none"}, "notes_on_the_results": {"notes": ["The bands have a gap of 2.27 eV, against a gap of 2.32 eV without spin–orbit coupling.", "Within 0.3 eV of their top, the valence bands have maxima at the zone-boundary point k = (0, 0, 1.5) (one valley), at Γ (one valley, 0.02 eV lower), at the zone-boundary point k = (0, 0, 1.5) (one valley, 0.04 eV lower), at a point near k = (0, 0, 0.86) (2 valleys, 0.07 eV lower) and further off at other points. Here k is in the reciprocal axes of the conventional cell. Valleys with a barrier of under 15 meV between them count as one. Where two bands cross, the interpolation can make the crossing look like a valley.", "The sums count the calculated bands' states within 1.2 eV of the band edges, with BoltzTraP2's limit on the Fermi function's argument (fd._FD_XMAX) set to 60. For the second set, our script finds the mean squared velocity at each energy in bins of 0.005 meV, on up to eight randomly shifted k-meshes.", "BoltzTraP2 interpolated the bands from 221 k-points that symmetry leaves distinct, and misses further points near the edges by about 1 meV. The crystal's lattice planes lie up to 8.9 Å apart, so each k-point near a band edge was put on a line of 16 across the zone, at right angles to those planes. As a check, the sums were repeated with lines of half as many, and with a Fourier series that is smoother from one line to the next, each time with other random shifts. That changes the given tables of Seebeck coefficients and conductivities by 2% or less, with a coefficient's size taken as at least 86 μV/K and at most 500.", "The highest power factor is sought among the dopings of 10¹⁷ to 10²¹ per cm³ that give the coefficient the carriers' own sign, and leave the Fermi level within 0.5 eV of the gap. At 300, 600 and 900 K it is still rising at one of those limits."]}, "run_times": {"this_property": ["r²SCAN+SOC single point with band energies, 2 runs (19 atoms, 32 k-points): 17 s (bands at 28 k-points) and 42 s (bands at 97 k-points) on 16 vCPUs.", "r²SCAN+SOC single point with band energies (19 atoms, 32 k-points, bands at 134 k-points): 2.2 min on 16 vCPUs (Intel Xeon).", "BoltzTraP2, band interpolation and Boltzmann transport, 3 runs (19 atoms, 19 bands): from 24 s (113 irreducible k-points) to 29 s (221 irreducible k-points) on 4 vCPUs (AMD EPYC), summing to 78 s.", "BoltzTraP2, band interpolation and search for valleys (19 atoms, 19 bands, 93 irreducible k-points): 3 s on 4 vCPUs (AMD EPYC).", "Together these used 57 vCPU-minutes."]}}